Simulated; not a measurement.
{"formula": "Nb2WCr", "space_group": "P4/mmm", "property": "orbital make-up of the electronic states", "method": {"name": "r²SCAN, with Löwdin's projections of the states", "program": "our DFT code", "known_error": "In our tests on 61 crystals, our DFT code and VASP agreed within 0.05 eV on a centre and 1 point on a share nine times in ten, but another choice of orbitals often changes a share by 10 to 60% of itself, and typically moves a centre by 0.1 eV, or by 0.3 for an early metal's d and 0.7 for a metal's p."}, "notes": ["Our DFT code projects the states on free atoms' orbitals, made orthogonal by Löwdin's method, and our own script averages over energy, so counts and shares are approximate.", "A shell's centre is the mean energy of the middle 80% of its filled states, over all its element's atoms, and its marks are the means around their 10% and 90% points. Its count includes its share of the bonds, so a formally empty shell has one too.", "Energies are from the Fermi level, and states are counted down to −17 eV. A shell may have gaps between its marks, so its centre is a mean and needn't be a level. Weight in a distant band can pull a mark far out, and the centre too.", "Densities of states are of both spins, and are converged to about 5%, except beside narrow peaks and in dips. Those at the Fermi level are averaged over about 0.1 eV, so beside a steep edge they take in its tail.", "The rest of the states lies in shells that aren't named, such as most elements' outer s, or in no orbital, as between the atoms. Most metals' empty p shells aren't projected on, so their neighbours' counts and shares take in part of that weight.", "These states are calculated without spin–orbit coupling, which would split W 5d.", "The remaining notes are on the crystal's structure and ground state.", "r²SCAN puts the magnetic metals Cr, Fe and Co too low in energy beside many of their compounds, so one that has been made can seem unstable, most of all where that element is among its competing phases.", "r²SCAN can give a metal moments that are too large, or that the real one lacks, and can choose the wrong order."], "values": {"filled_shells": {"Nb 4d": {"electrons_per_atom": 4.2, "centre_eV": -2.14, "lower_mark_eV": -4.0, "upper_mark_eV": -0.5}, "W 5d": {"electrons_per_atom": 5.0, "centre_eV": -2.11, "lower_mark_eV": -3.9, "upper_mark_eV": -0.5}, "Cr 3d": {"electrons_per_atom": 5.1, "centre_eV": -1.49, "lower_mark_eV": -3.1, "upper_mark_eV": -0.4}}, "states_at_the_fermi_level_per_eV_per_atom": 0.86, "mean_states_per_eV_per_atom_in_ranges_from_the_fermi_level": {"−1.5 to 0 eV": 1.37, "−0.3 to 0 eV": 1.0, "0 to 0.3 eV": 0.64, "0 to 1.5 eV": 0.58}, "shares_at_the_fermi_level_percent": {"Nb 4d": 33, "Cr 3d": 30, "W 5d": 22, "the rest": 14}, "states_at_the_fermi_level_per_eV_per_atom_of_its_element": {"Nb 4d": 0.56, "W 5d": 0.77, "Cr 3d": 1.04}}, "structure": {"cell": {"a": 3.17, "c": 6.347}, "sites": [["Nb", "2g", 0, 0, 0.2566], ["W", "1c", 0.5, 0.5, 0], ["Cr", "1d", 0.5, 0.5, 0.5]], "relaxed_in": "r²SCAN", "starting_structure": "a calculated one from the Alexandria database"}, "ground_state": {"method": "r²SCAN", "program": "our DFT code", "energy_above_hull_meV_per_atom": 124, "magnetic_order": "antiferromagnetic"}, "notes_on_the_results": {"notes": ["Within 1.5 eV of the Fermi level the density of states, per eV and atom and averaged over about 0.1 eV, is highest (1.70) at −0.80 eV. It stays above half of that from −2.33 to +0.03 eV, which reaches beyond those 1.5 eV. Within 1.5 eV of the Fermi level it is lowest (0.38) at +0.50 eV."]}, "run_times": {"this_property": ["Our DFT code, r²SCAN single point with density of states (8 atoms, 363 k-points, 2,646-point k-mesh for the density of states, spin-polarised): 20 s on 16 vCPUs (AMD EPYC)."]}}